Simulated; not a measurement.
{"formula": "Sr4SiAs4", "space_group": "P4_2/nmc", "property": "relaxed structure and formation energy", "method": {"name": "r²SCAN+rVV10", "program": "dft"}, "notes": ["A learned potential took the relaxation's first steps, and DFT finished it. No distortion of lower symmetry was looked for, except any that an order of spins or orbitals brings, so the crystal may be unstable against one.", "The hull is built from a list of measured and predicted phases of these elements, in the same method. Most of those were relaxed by a learned potential and then loosely by DFT, which in a few left the potential's cell as it was."], "caution": "Some of these results are doubtful; see the notes after them.", "structure": {"origin_choice": 2, "cell": {"a": 8.884, "c": 6.505}, "sites": [["Sr", "8g", 0.25, 0.0184, 0.5661], ["Si", "2a", 0.75, 0.25, 0.75], ["As", "8g", 0.25, 0.5248, 0.0487]], "relaxed_in": "r²SCAN+rVV10", "before_relaxation": {"source": "a calculated one from the Alexandria database", "space_group": "P4_2/nmc", "origin_choice": 2, "cell": {"a": 8.967, "c": 6.572}, "sites": [["Sr", "8g", 0.25, 0.0175, 0.5659], ["Si", "2a", 0.75, 0.25, 0.75], ["As", "8g", 0.25, 0.5245, 0.0481]]}}, "values": {"formation_energy_eV_per_atom": -1.205, "energy_above_hull_meV_per_atom": 31, "cohesive_energy_eV_per_atom": 3.96, "band_gap_eV": 0.65, "gap_is_direct": true, "least_direct_gap_eV": 0.65, "density_g_per_cm3": 4.39, "volume_Å3_per_atom": 28.53, "magnetic_order": "none", "dimensions_of_bonding": 3, "is_polar": false, "nearest_neighbours_Å": {"Si–As": 2.39, "Sr–Si": 3.15}, "neighbours": {"Sr": "1 Si at 3.15 Å and 6 As at 3.16 to 3.39 Å [SrAs₆ octahedron, angles 72 to 100°]", "Si": "4 As at 2.39 Å and 4 Sr at 3.15 Å [SiAs₄ tetrahedron, angles 107 to 114°]", "As": "1 Si at 2.39 Å and 6 Sr at 3.16 to 3.39 Å"}, "lowest_mixture_of_other_formulas": [{"formula": "Sr5As4", "space_group": "Cmce", "share_of_atoms": 0.5, "formation_energy_eV_per_atom": -1.361, "structure_is_by_analogy": true}, {"formula": "Sr3Si2As4", "space_group": "C2/c", "share_of_atoms": 0.5, "formation_energy_eV_per_atom": -1.009, "structure_is_from": "the Materials Project"}], "energy_above_that_mixture_meV_per_atom": -20}, "notes_on_the_results": {"notes": ["With a gap as narrow as this crystal's, r²SCAN+rVV10 can put the wrong valley lowest, as it does in Ge.", "Through its 6 As, Sr shares a face with 1 Si, edges with 12 Sr, and corners with 6 Sr (Sr–As–Sr 165 to 167°) and 3 Si. Through its 4 As, Si shares faces with 4 Sr, and corners with 12 Sr.", "The formation energy is relative to fcc Sr (ferromagnetic in r²SCAN+rVV10, unlike the real metal; the moments lower that metal by about 8 meV per Sr atom), diamond Si and grey As.", "The crystal lies 31 meV per atom above another structure of this formula, one from the Materials Project in space group P-43n. That structure has a formation energy of −1.236 eV per atom and 28.3 Å³ per atom, and is listed with 72 atoms in its primitive cell. On its own mesh of k-points, that structure's gap is 1.4 eV in r²SCAN+rVV10. The Materials Project or the COD lists a sample in that space group.", "No moments survive from a start with parallel spins.", "The band gap is direct, at a point near k = (0, 0, 0.07). Here k is in the reciprocal axes of the conventional cell.", "At its size, the gap in r²SCAN+rVV10 is typically 20 to 40% too narrow, by our tests, and can be under half the real one."], "on_the_method": {"known_error": "On compounds with a large volume per atom in our tests, it missed measured formation enthalpies by 0.06 eV per atom and volumes by 1.7% on average. Its competing phases and elements may have used any of our builds. Put on one zero, their energies agreed within 0.13 meV per atom in nine of ten, but about one magnetic run in fifty ended in another state."}}, "run_times": {"relaxation_and_ground_state": ["The learned potential PET-MAD, first guess at the structure, which DFT may not use (18 atoms): 12 s on 4 vCPUs (AMD EPYC).", "r²SCAN+rVV10 single point, 2 runs (18 atoms): 20 s (72 k-points) and 26 s (16 k-points, spin-polarised) on 4 vCPUs (AMD EPYC).", "r²SCAN+rVV10 relaxation (18 atoms, 54 k-points, 5 steps): 13 s on 16 vCPUs (AMD EPYC).", "r²SCAN+rVV10 single point with band energies (18 atoms, 54 k-points, bands at 54 k-points): 19 s on 16 vCPUs (AMD EPYC).", "r²SCAN+rVV10 single point with band energies, 2 runs (18 atoms, 54 k-points): 18 s (bands at 3 k-points) and 21 s (bands at 6 k-points) on 4 vCPUs (AMD EPYC).", "Together these used 15 vCPU-minutes."]}}